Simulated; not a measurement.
{"formula": "Sr2GaSnSe5", "space_group": "Cmc2_1", "property": "plasma frequency and Fermi velocity", "method": {"name": "r²SCAN+rVV10", "program": "The DFT code and BoltzTraP2 26.3.1", "known_error": "In our tests on 28 metals, its plasma frequencies missed the measured ones by 13% in the median and were mostly too high, most of all in the magnets Fe and FeSn, at 1.7 and 2.6 times the measured."}, "notes": ["BoltzTraP2 interpolated the bands from 564 irreducible k-points. The sums over the Fermi surface are at 300 K, without spin–orbit coupling. The plasma frequency is Drude's, unscreened. All electrons are taken to have one mean free path λ, which isn't calculated. Correlations that make electrons heavier are left out."], "values": {"plasma_frequency_eV": 1.81, "rms_fermi_velocity_1e5_m_per_s": 2.87, "resistivity_times_mean_free_path_1e-16_ohm_m2": 46.3, "lowest_plasma_frequency_eV": 1.28, "highest_plasma_frequency_eV": 2.27, "resistivity_times_mean_free_path_along_best_axis_1e-16_ohm_m2": 28.2, "resistivity_times_mean_free_path_along_worst_axis_1e-16_ohm_m2": 87.5}, "structure": {"cell": {"a": 4.073, "b": 18.525, "c": 12.642}, "sites": [["Sr", "4a", 0, 0.112, 0], ["Sr", "4a", 0, 0.124, 0.3643], ["Ga", "4a", 0, 0.4403, 0.2458], ["Sn", "4a", 0, 0.2136, 0.6527], ["Se", "4a", 0, 0.0428, 0.6383], ["Se", "4a", 0, 0.2833, 1.002], ["Se", "4a", 0, 0.3153, 0.3109], ["Se", "4a", 0, 0.3562, 0.6793], ["Se", "4a", 0, 0.498, 0.9095]], "relaxed_in": "r²SCAN+rVV10", "starting_structure": "a calculated one from the Alexandria database"}, "ground_state": {"method": "r²SCAN+rVV10", "program": "dft", "energy_above_hull_meV_per_atom": 37, "magnetic_order": "none"}, "notes_on_the_results": {"notes": ["The plasma frequency is 2.27 eV along a, 1.73 along c and 1.28 along b, with a root mean square of 1.81. On their own k-mesh, these sums have 0.40 states per eV and atom at the Fermi level.", "The resistivity times λ is 28.2 × 10⁻¹⁶ Ω m² along a, 55.6 along c and 87.5 along b, with a harmonic mean of 46.3."]}, "run_times": {"this_property": ["r²SCAN+rVV10 single point with band energies, 7 runs (18 atoms, 120 k-points): from 33 s (bands at 48 k-points) to 2.5 min (bands at 320 k-points) on 16 vCPUs (AMD EPYC), summing to 11 min.", "BoltzTraP2, band interpolation and Boltzmann transport, 4 runs (18 atoms, 2 bands): from 2 s (48 irreducible k-points) to 3 s (564 irreducible k-points) on 4 vCPUs (AMD EPYC), summing to 10 s.", "Together these used 3.0 vCPU-hours."]}}